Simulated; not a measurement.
{"formula": "SrCaGa4O8", "space_group": "Imm2", "property": "spin–orbit splittings at the band edges", "method": {"name": "r²SCAN with spin–orbit coupling", "program": "dft", "known_error": "In our tests on 11 semiconductors with no atom heavier than tellurium, r²SCAN's split-off energies were typically 5% under the measured ones (in Carrier and Wei, arXiv:cond-mat/0403409), while its gaps are usually too narrow, and its spin splittings have had only one test against measurement (Sakano et al., arXiv:1205.3005)."}, "notes": ["The bands, and so the gap, were made self-consistent with spin–orbit coupling, with no atom moved.", "Coordinates of k are in the reciprocal axes of the conventional cell.", "The remaining notes are on the crystal's structure and ground state.", "The gap in r²SCAN is typically 20 to 30% too narrow, by our tests."], "structure": {"cell": {"a": 8.07, "b": 9.107, "c": 5.145}, "sites": [["Sr", "2a", 0, 0, 0], ["Ca", "2b", 0, 0.5, 0.4374], ["Ga", "8e", 0.2124, 0.333, 0.9683], ["O", "4c", 0.1871, 0, 0.5943], ["O", "4d", 0, 0.3252, 0.0955], ["O", "8e", 0.2104, 0.3398, 0.6103]], "relaxed_in": "r²SCAN", "starting_structure": "a calculated one, made by putting other elements into a structure from the Materials Project or the Crystallography Open Database and relaxing it with the learned potential PET-OMat"}, "values": {"r²SCAN_gap_without_the_coupling_eV": 3.67, "r²SCAN_gap_with_the_coupling_eV": 3.67, "valence_top_at": "near k = (0, 0.17, 0)", "conduction_bottom_at": "Γ", "valence_spin_splitting_meV": 1, "conduction_spin_splitting_meV": 0, "conduction_spin_splitting_coefficient_α_eV_Å": "under 0.05"}, "ground_state": {"method": "r²SCAN", "program": "dft", "energy_above_hull_meV_per_atom": 12, "magnetic_order": "none"}, "notes_on_the_results": {"notes": ["Without the coupling, neither edge is a threefold level that lies clear of the other bands, so no split-off energy is given.", "Spins at the valence edge: the band's two branches lie within 1 meV of each other. The edge lies 0.115 Å⁻¹ from Γ, where time reversal makes them meet, and 2.0 meV higher than the band there. That is more than the splitting, so the edge has been moved by something else, and no linear coefficient describes it.", "Spins at the conduction edge: the band's two branches lie within 1 meV of each other. Near Γ they have no splitting that is linear in k, or one with a coefficient under 0.05 eV Å."]}, "run_times": {"this_property": ["r²SCAN+SOC single point with band energies (14 atoms, 45 k-points, with a search for the band edges over many further k-points): 35 s on 16 vCPUs (AMD EPYC)."]}}